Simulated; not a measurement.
{"formula": "Nb8W2Mo", "space_group": "C2/m", "property": "Bader charges", "method": {"name": "r²SCAN, with Bader's analysis of the density", "program": "our DFT code", "known_error": "In our tests on over 100 crystals, our DFT code's and VASP's mean charges of an element differed by 0.01 e in the median, and by about 0.3 e at most, in perchlorates, where our DFT code's match a calculation with all the electrons."}, "notes": ["Sites are numbered by element in the order of the structure's list, and are given only where an element's atoms differ by 0.05 e or more.", "A Bader charge is not an oxidation state: in a salt it's usually smaller, and in an alloy it also counts how the atoms share the space.", "Our own script averages the atoms' charges, and gives any maximum of the density on a bond between two like atoms of a non-metal or metalloid to those atoms.", "Electrons between the atoms, as in an electride, count as an atom's unless the density has a maximum there.", "The values leave out spin–orbit coupling."], "values": {"mean_charges_e": {"Nb": 0.31, "W": -0.9, "Mo": -0.69}, "charges_of_unlike_sites_e": {"Nb1": 0.38, "Nb2": 0.26, "Nb3": 0.44, "Nb4": 0.16}, "mean_basin_volumes_Å3": {"Nb": 16.3, "W": 20.4, "Mo": 19.1}}, "structure": {"cell": {"a": 13.438, "b": 4.62, "c": 7.097, "beta": 120.15}, "sites": [["Nb", "4i", 0.0943, 0, 0.4509], ["Nb", "4i", 0.1801, 0, 0.9158], ["Nb", "4i", 0.3639, 0, 0.8147], ["Nb", "4i", 0.4511, 0, 0.2753], ["W", "4i", 0.2739, 0, 0.3649], ["Mo", "2a", 0, 0, 0]], "relaxed_in": "r²SCAN", "starting_structure": "a calculated one from the Alexandria database"}, "ground_state": {"method": "r²SCAN", "program": "our DFT code", "energy_above_hull_meV_per_atom": 8, "magnetic_order": "none"}, "run_times": {"this_property": ["Our DFT code, r²SCAN single point with Bader charges (11 atoms, 525 k-points): 21 s on 16 vCPUs (AMD EPYC)."]}}